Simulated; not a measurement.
{"formula": "Zr2MoB6", "space_group": "P6/mmm", "property": "electric field gradients and quadrupole couplings", "method": {"name": "r²SCAN", "program": "dft", "known_error": "In our tests on 74 crystals, none a known magnet or with a U, 83 quadrupole couplings lay typically 10% from the measured ones, but small ones can be far off, and in four salts with nearly degenerate d orbitals Fe's Mössbauer splittings were mostly 1.6 to 3 times too large."}, "notes": ["The gradients are for atoms at rest. Vzz is the tensor's principal value of largest size. A coupling is the size of eQVzz/h, for the isotope's tabulated quadrupole moment Q (Stone, IAEA, INDC(NDS)-0833, 2021).", "The gradients are those of the magnetic state, whose order, uneven filling of the orbitals or slight distortion can give a site a gradient or an asymmetry that the structure's symmetry forbids. Where it makes a site's atoms differ, the largest is given. An NQR line leaves out the hyperfine field of that order, which would split it.", "The remaining notes are on the crystal's structure and ground state.", "r²SCAN can give a metal moments that are too large, or that the real one lacks, and can choose the wrong order."], "caution": "Some of these results are doubtful; see the notes after them.", "values": {"sites": {"Zr": {"Vzz_1e21_V_per_m2": 3.86, "asymmetry": 0.0, "isotope": "91Zr", "quadrupole_coupling_size_MHz": 16.4, "highest_NQR_line_MHz": 4.92}, "Mo": {"Vzz_1e21_V_per_m2": 2.05, "asymmetry": 0.0, "isotope": "95Mo", "quadrupole_coupling_size_MHz": 1.09, "highest_NQR_line_MHz": 0.327}, "B": {"Vzz_1e21_V_per_m2": -0.46, "asymmetry": 0.15, "Vzz_axis": "at right angles to c", "isotope": "11B", "quadrupole_coupling_size_MHz": 0.455, "highest_NQR_line_MHz": 0.228}}}, "structure": {"cell": {"a": 5.384, "c": 3.494}, "sites": [["Zr", "2c", "1/3", "2/3", 0], ["Mo", "1a", 0, 0, 0], ["B", "6k", 0.3287, 0, 0.5]], "relaxed_in": "r²SCAN", "starting_structure": "a calculated one from the Alexandria database"}, "ground_state": {"method": "r²SCAN", "program": "dft", "energy_above_hull_meV_per_atom": 69, "magnetic_order": "ferromagnetic", "kind_of_order_is_decided_in_this_method": false}, "notes_on_the_results": {"notes": ["By Löwdin's projections, B's p orbital along the axis of Vzz holds 0.87 electrons, and the two across it 0.86 each on average. These counts move charge from anions to cations, so they compare only between sites with like neighbours, and to about 0.03 electron. In our tests an imbalance of under 0.2 electron followed the gradient poorly.", "At Zr and Mo, a coarser mesh of k-points may change the gradient by up to a quarter, or by 0.04 × 10²¹ V/m² where it is small.", "The remaining notes are on the crystal's structure and ground state.", "The magnetic order is undecided, since the lowest states are too close to rank with confidence."]}, "run_times": {"this_property": ["r²SCAN single point with electric field gradients, 2 runs (9 atoms, spin-polarised): 14 s (2,592 k-points) and 44 s (5,175 k-points) on 16 vCPUs (Intel Xeon).", "r²SCAN single point (9 atoms, 1,400 k-points, spin-polarised): 28 s on 4 vCPUs (AMD EPYC).", "Together these used 17 vCPU-minutes."]}}